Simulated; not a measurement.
{"material": "amorphous SiO₂/largely crystalline HfO₂ with an oxide layer of 75% Ga and 25% Pr", "family": "dipole layers between amorphous silica and largely crystalline hafnia", "design": {"dopant": "Ga", "codopant": "Pr", "share": 25}, "added_cations_1e14_per_cm2": {"Ga": 5.44, "Pr": 1.81}, "method": "Learned potentials made this structure. NEP89 quenched the two films, and PET-MAD relaxed them, and then, with every mass set to 25 u, melted the middle of the stack at 5000 K, held it at 3200 K for 4.5 ps, cooled it to 1400 K in 9 ps and then to 100 K, and relaxed it. r²SCAN in our DFT code at 500 eV (PAW, Γ point, dipole correction) then relaxed it for up to 12 steps, towards 0.12 eV/Å. Atoms tagged 0 stayed where the potentials put them, and those tagged 2 moved as one body. The undoped stacks' and crystalline oxides' values were calculated beforehand in our DFT code, with the same PAW files. A threshold shift is the vacuum step of a blank, which is the same stack with a layer of HfO₂, less this stack's. The learned potential is poor for open 4f shells, so it melted La in place of Pr, and only the DFT relaxation tells the two apart. There Pr is trivalent, with its 4f electrons held in the core, so their levels are left out of the gap.", "check_against_measurements": "This method missed its check: for six elements, differences between mean shifts were 0.32 V off, where 0.25 was allowed and predicting no change gives 0.44. That supports a large change's direction, and not its size. The other quantities are unchecked. No measured shift was compared for Ga. No measured shift was compared for Pr.", "limits": "There is no silicon channel, gate metal or fixed charge, and the layer was put at the interface by hand. The potentials have no explicit long-range electrostatics. PET-MAD's energies favour large dipoles more than r²SCAN's do, so it probably exaggerates differences between layers. The slab's free faces can set its gap. The melt's height is fixed by an assumed volume for each oxide, which the added thickness mostly repeats.", "note": "This is one small glass. Its step scatters from glass to glass by 0.6 to 1.2 V, depending on the layer, so only the mean of many is a prediction. A state's shares are as our DFT code divides it among the atoms, and another division would give other shares.", "caution": "Some of these results are doubtful; see the notes after them.", "zero_of_the_shifts": "The blank only adds HfO₂ to HfO₂, which should shift nothing, yet its vacuum step lies 0.26 ± 0.05 V from that of the stack with no layer, for an unknown cause. So the zero of these shifts is unsure by about that much, and those from the blank were mostly more negative than the measured ones. This layer's mean shift is negative from the blank and positive from the stack with no layer, so the calculation doesn't show which way it moves a threshold.", "threshold_shift_of_all_cells_V": {"mean": -0.034, "standard_error": 0.068, "cells": 127, "mean_from_the_stack_with_no_layer": 0.227}, "r2SCAN": {"vacuum_step_hafnia_less_silica_eV": -1.328, "slab_gap_eV": 4.09, "highest_filled_state_shares": {"O": 0.95, "Si": 0.01, "Hf": 0.03, "Pr": 0.01, "Ga": 0.01}, "lowest_empty_state_shares": {"O": 0.39, "Si": 0.0, "Hf": 0.6, "Pr": 0.0, "Ga": 0.0}, "threshold_shift_V": -0.256, "largest_force_left_eV_per_angstrom": 0.101, "dopants": {"Ga": {"effective_coordination_number": 3.85, "oxygen_bond_angstrom": 1.849, "share_of_its_oxygens_on_Si": 0.43, "share_of_its_oxygens_on_Hf": 0.57}, "Pr": {"effective_coordination_number": 5.59, "oxygen_bond_angstrom": 2.424, "share_of_its_oxygens_on_Si": 0.25, "share_of_its_oxygens_on_Hf": 0.75}}, "Si_O_Si_bridges": 42, "oxygens_on_one_Si": 12, "O_O_bonds": 0}, "structure_from_the_learned_potentials": {"cell_angstrom": [10.5, 10.5, 29.0], "elements": "O O Si O O O O Si O O O Si O O O Si O Si Si O O O O O O O Si O Si Si O O O Si O O Si O Si O Si O O O O Si O O Si O Si O O O O Si O O Si O O Si Si O O Si Si O Si Si O O O Hf O Hf O Hf Hf Hf Hf Hf O O O O O Hf O O O O O O O Hf O Hf O Hf O Hf O O Hf O Hf O Hf O O O Hf O O O O Hf O O O O O Hf O Hf Hf O O O Hf O Hf O O O O Hf O Hf O O O O O O Pr O Ga O O Ga O Ga O Pr O Ga O O O Ga Ga O", "tags": "01110110011110011111010011011001010100000110011000001100011110110000110111122212122222121112121122212221112212111122212212121121121111112222212111111111111111111111", "positions_angstrom": [[8.967, 6.445, 8.366], [6.558, 0.246, 15.176], [2.927, 3.583, 11.703], [5.131, 6.633, 10.001], [9.405, 0.626, 8.252], [8.786, 6.855, 12.705], [9.597, 5.437, 10.659], [9.169, 3.607, 6.497], [5.308, 5.463, 5.538], [10.391, 3.982, 14.511], [4.196, 6.766, 16.046], [7.387, 7.074, 13.551], [0.591, 7.767, 11.155], [7.286, 8.563, 8.129], [1.901, 3.538, 7.779], [7.906, 10.065, 14.478], [6.218, 2.277, 10.651], [2.04, 4.373, 9.152], [9.723, 10.389, 9.647], [2.775, 9.308, 9.798], [4.008, 9.13, 7.618], [3.644, 4.674, 9.234], [6.119, 5.39, 7.971], [0.86, 5.498, 9.039], [2.283, 9.293, 12.366], [7.994, 0.508, 13.163], [3.455, 10.267, 8.614], [6.857, 6.075, 14.702], [1.569, 9.148, 10.921], [6.698, 5.622, 6.419], [3.082, 10.198, 5.456], [0.646, 10.391, 10.399], [2.336, 0.606, 7.79], [8.895, 1.305, 12.07], [7.866, 4.524, 6.072], [8.669, 0.48, 10.7], [9.377, 0.523, 6.625], [7.292, 7.122, 6.063], [1.704, 3.716, 6.176], [3.676, 7.601, 5.323], [1.979, 0.696, 6.195], [9.258, 10.154, 15.335], [6.141, 7.008, 12.441], [3.804, 6.419, 7.503], [4.608, 0.813, 9.137], [6.844, 3.292, 11.762], [4.972, 0.104, 11.719], [8.884, 2.026, 6.172], [8.414, 7.812, 9.04], [9.402, 3.874, 8.082], [4.685, 5.792, 8.694], [0.396, 0.261, 6.047], [1.718, 3.668, 10.586], [2.354, 3.086, 13.185], [2.661, 4.949, 5.613], [9.754, 5.168, 8.987], [0.123, 4.007, 5.814], [0.62, 5.964, 12.964], [0.324, 5.552, 14.542], [6.755, 4.814, 11.173], [7.619, 7.32, 10.36], [7.172, 8.71, 6.495], [10.124, 6.543, 11.774], [8.404, 2.839, 11.883], [8.358, 9.813, 6.126], [4.127, 9.036, 6.002], [3.829, 6.07, 5.92], [2.122, 2.226, 5.619], [6.427, 6.397, 10.953], [4.906, 1.328, 10.678], [5.762, 9.239, 5.83], [9.584, 8.818, 9.314], [8.35, 2.242, 15.465], [3.342, 2.73, 15.156], [2.218, 1.691, 18.951], [3.865, 9.446, 22.142], [0.364, 5.565, 23.622], [2.112, 1.61, 23.246], [5.507, 5.142, 15.933], [7.361, 4.202, 22.152], [5.472, 5.774, 19.561], [2.114, 6.862, 23.25], [9.103, 5.613, 21.671], [7.365, 8.01, 23.677], [9.101, 0.362, 21.659], [0.363, 8.008, 23.673], [3.988, 9.807, 20.006], [0.363, 4.199, 22.148], [7.214, 4.367, 19.964], [4.079, 7.126, 19.816], [6.644, 7.308, 18.985], [5.616, 8.332, 21.862], [5.076, 4.831, 17.885], [2.112, 5.612, 21.667], [4.136, 4.513, 14.628], [2.407, 7.184, 16.787], [7.36, 2.757, 23.675], [7.362, 9.448, 22.143], [9.11, 3.086, 21.859], [10.057, 2.071, 16.319], [9.112, 8.332, 21.859], [0.362, 9.447, 22.144], [7.357, 0.315, 23.617], [0.558, 4.072, 19.999], [5.669, 9.222, 18.972], [10.034, 3.769, 17.4], [9.109, 1.612, 23.245], [5.611, 3.086, 21.861], [2.101, 10.359, 19.499], [5.614, 5.614, 21.669], [8.571, 2.196, 19.039], [6.797, 0.357, 18.496], [8.824, 7.541, 19.537], [1.232, 1.867, 15.245], [3.864, 0.312, 23.616], [2.114, 3.083, 21.856], [0.363, 2.756, 23.668], [9.199, 4.073, 19.326], [5.61, 0.363, 21.657], [3.863, 8.007, 23.673], [5.368, 2.731, 15.965], [2.113, 8.333, 21.858], [2.833, 3.32, 16.946], [5.614, 6.861, 23.255], [7.635, 9.254, 20.104], [2.323, 3.673, 18.805], [5.611, 1.608, 23.246], [0.159, 7.234, 20.15], [3.836, 4.2, 20.009], [0.355, 0.315, 23.615], [8.882, 0.22, 19.263], [9.136, 8.818, 18.07], [2.061, 6.898, 19.88], [8.996, 5.889, 18.403], [1.998, 5.767, 18.231], [0.219, 9.969, 20.068], [7.36, 5.566, 23.633], [9.112, 6.863, 23.255], [3.86, 2.755, 23.675], [3.863, 4.199, 22.15], [2.11, 0.36, 21.663], [10.249, 0.551, 17.635], [3.863, 5.565, 23.624], [2.11, 8.476, 18.548], [6.204, 3.046, 13.234], [3.882, 0.792, 14.573], [6.245, 2.633, 18.233], [4.391, 8.772, 14.13], [10.24, 9.355, 16.66], [1.742, 5.956, 15.234], [7.302, 4.369, 16.803], [0.653, 2.576, 13.601], [4.805, 9.381, 17.216], [8.878, 5.193, 16.636], [9.655, 6.26, 15.425], [3.501, 6.568, 13.501], [1.211, 8.567, 16.055], [3.795, 10.126, 13.004], [3.726, 2.288, 11.197], [10.415, 1.373, 12.554], [7.492, 8.552, 14.181], [4.884, 9.9, 15.49], [6.68, 2.157, 14.754], [3.622, 4.991, 11.935]]}, "structure_after_r2SCAN": {"cell_angstrom": [10.5, 10.5, 29.0], "elements": "O O Si O O O O Si O O O Si O O O Si O Si Si O O O O O O O Si O Si Si O O O Si O O Si O Si O Si O O O O Si O O Si O Si O O O O Si O O Si O O Si Si O O Si Si O Si Si O O O Hf O Hf O Hf Hf Hf Hf Hf O O O O O Hf O O O O O O O Hf O Hf O Hf O Hf O O Hf O Hf O Hf O O O Hf O O O O Hf O O O O O Hf O Hf Hf O O O Hf O Hf O O O O Hf O Hf O O O O O O Pr O Ga O O Ga O Ga O Pr O Ga O O O Ga Ga O", "tags": "01110110011110011111010011011001010100000110011000001100011110110000110111122212122222121112121122212221112212111122212212121121121111112222212111111111111111111111", "positions_angstrom": [[8.967, 6.445, 8.366], [6.67, 0.332, 15.142], [3.02, 3.696, 11.64], [5.121, 6.683, 9.968], [9.405, 0.626, 8.252], [8.882, 6.952, 12.645], [9.624, 5.468, 10.656], [9.169, 3.607, 6.497], [5.308, 5.463, 5.538], [10.626, 4.149, 14.562], [4.435, 6.908, 15.896], [7.475, 7.187, 13.441], [0.654, 7.8, 11.099], [7.286, 8.563, 8.129], [1.901, 3.538, 7.779], [7.959, 10.148, 14.34], [6.324, 2.242, 10.584], [2.044, 4.379, 9.143], [9.746, 10.395, 9.644], [2.808, 9.305, 9.793], [4.008, 9.13, 7.618], [3.653, 4.662, 9.207], [6.119, 5.39, 7.971], [0.86, 5.498, 9.039], [2.297, 9.364, 12.353], [8.064, 0.786, 13.172], [3.455, 10.267, 8.614], [7.126, 6.269, 14.715], [1.603, 9.181, 10.904], [6.698, 5.622, 6.419], [3.082, 10.198, 5.456], [0.685, 10.417, 10.358], [2.336, 0.606, 7.79], [9.006, 1.445, 12.015], [7.866, 4.524, 6.072], [8.742, 0.496, 10.737], [9.377, 0.523, 6.625], [7.292, 7.122, 6.063], [1.704, 3.716, 6.176], [3.676, 7.601, 5.323], [1.979, 0.696, 6.195], [9.324, 10.005, 15.113], [6.171, 6.92, 12.426], [3.804, 6.419, 7.503], [4.608, 0.813, 9.137], [6.926, 3.324, 11.643], [4.982, 0.169, 11.705], [8.884, 2.026, 6.172], [8.414, 7.812, 9.04], [9.402, 3.874, 8.082], [4.685, 5.792, 8.694], [0.396, 0.261, 6.047], [1.755, 3.676, 10.58], [2.492, 3.209, 13.139], [2.661, 4.949, 5.613], [9.754, 5.168, 8.987], [0.123, 4.007, 5.814], [0.729, 6.028, 12.904], [0.531, 5.742, 14.517], [6.755, 4.812, 11.003], [7.609, 7.338, 10.354], [7.172, 8.71, 6.495], [10.205, 6.585, 11.734], [8.511, 2.957, 11.717], [8.358, 9.813, 6.126], [4.127, 9.036, 6.002], [3.829, 6.07, 5.92], [2.122, 2.226, 5.619], [6.419, 6.394, 10.899], [4.962, 1.369, 10.643], [5.762, 9.239, 5.83], [9.576, 8.824, 9.333], [8.521, 2.35, 15.437], [3.507, 2.911, 15.053], [2.249, 2.071, 18.784], [3.937, 9.816, 21.983], [0.436, 5.935, 23.463], [2.184, 1.98, 23.086], [5.678, 5.304, 15.815], [7.433, 4.572, 21.993], [5.575, 6.024, 19.388], [2.186, 7.232, 23.091], [9.175, 5.982, 21.511], [7.437, 8.38, 23.518], [9.173, 0.732, 21.5], [0.435, 8.378, 23.513], [4.045, 10.161, 19.858], [0.435, 4.569, 21.988], [7.294, 4.646, 19.819], [4.254, 7.516, 19.529], [6.772, 7.534, 18.83], [5.688, 8.702, 21.702], [5.221, 4.989, 17.758], [2.184, 5.981, 21.507], [4.323, 4.672, 14.488], [2.698, 7.585, 16.666], [7.433, 3.127, 23.515], [7.435, 9.818, 21.983], [9.182, 3.456, 21.699], [10.245, 2.432, 16.261], [9.184, 8.702, 21.699], [0.434, 9.817, 21.984], [7.43, 0.685, 23.457], [0.635, 4.429, 19.864], [5.691, 9.379, 18.865], [10.254, 4.12, 17.333], [9.181, 1.981, 23.085], [5.683, 3.455, 21.701], [2.158, 10.738, 19.346], [5.686, 5.984, 21.509], [8.708, 2.454, 18.795], [6.825, 0.548, 18.3], [8.93, 7.824, 19.433], [1.366, 1.976, 15.18], [3.936, 0.682, 23.456], [2.187, 3.452, 21.696], [0.435, 3.125, 23.508], [9.285, 4.347, 19.183], [5.682, 0.732, 21.497], [3.936, 8.377, 23.513], [5.543, 2.879, 15.844], [2.185, 8.702, 21.699], [2.919, 3.63, 16.768], [5.687, 7.231, 23.096], [7.707, 9.527, 19.945], [2.367, 4.063, 18.607], [5.683, 1.978, 23.086], [0.284, 7.555, 20.034], [3.845, 4.626, 19.859], [0.427, 0.685, 23.456], [8.946, 0.454, 19.014], [9.276, 9.055, 17.933], [2.175, 7.271, 19.715], [9.103, 6.181, 18.301], [2.145, 6.158, 18.05], [0.281, 10.315, 19.908], [7.432, 5.935, 23.473], [9.184, 7.232, 23.095], [3.932, 3.124, 23.515], [3.935, 4.569, 21.99], [2.182, 0.73, 21.503], [10.34, 0.771, 17.415], [3.935, 5.934, 23.465], [2.192, 8.845, 18.428], [6.349, 3.138, 13.146], [3.988, 0.936, 14.517], [6.428, 2.851, 18.067], [4.406, 8.897, 14.09], [10.395, 9.563, 16.491], [1.95, 6.253, 15.136], [7.503, 4.554, 16.751], [0.793, 2.703, 13.561], [4.748, 9.438, 17.111], [8.994, 5.514, 16.534], [9.874, 6.508, 15.352], [3.615, 6.702, 13.436], [1.436, 8.864, 15.909], [3.786, 10.242, 12.984], [3.864, 2.427, 11.152], [10.525, 1.54, 12.49], [7.41, 8.75, 13.8], [4.977, 10.036, 15.408], [6.872, 2.235, 14.647], [3.652, 5.13, 11.819]]}, "notes_on_the_results": {"known_limit": "Where our DFT code holds a lanthanide's 4f shell in the core, it uses pslibrary's PAW files with an added f projector. That projector was set by agreement with VASP, so a repeat in VASP isn't wholly independent. "}, "run_times": ["melt and quench of 2 cells with the learned potential PET-MAD, 64 runs (164 atoms): 2,189 to 5,315 s each on 4 vCPUs (AMD EPYC, Intel Xeon).", "r²SCAN relaxation in our DFT code, 127 runs (164 atoms): 112 to 1,288 s each on 16 vCPUs (AMD EPYC, Intel Xeon).", "HSE06 single point in our DFT code, 4 runs (164 atoms): 423 to 804 s each on 16 vCPUs (AMD EPYC, Intel Xeon).", "r²SCAN relaxation in our DFT code (164 atoms): 599 s on 16 vCPUs (AMD EPYC)."]}